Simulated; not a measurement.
{"formula": "InAl3As4", "space_group": "P-43m", "property": "a dopant's or impurity's charge states, levels and formation energy", "of": {"defect": "Pt on Al's site"}, "series": ["Guests on Al's site in InAl3As4 (P-43m)", "Pt on Al's site in different crystals"], "results": {"r²SCAN": {"method": {"name": "r²SCAN supercell at one k-point, searched from several starting structures in PBEsol, corrected for its size, and set against HSE06's band edges", "program": "VASP 6.6.1 for the supercells and the alignment of the band edges, and our DFT code for the host's permittivities, gap in HSE06 and competing phases, with our own scripts for the search, the relaxations and the size correction", "known_error": "As it's run here, against 33 measured levels of 4d and 5d metals on a site (21 in Si or Ge), this method was 0.18 eV off on average, or 14% of the gap (35% at worst), and mostly too high, where guessing mid-gap is 26% off. Any that it didn't find in the gap (5) count as at its edge. That passed our mark. The tests of the method as it's run here weren't blind: the calculation, and our rules for which values count, were refined after results on those cases had been seen, though nothing was fitted to them. Localised holes have come out as much as 0.8 eV too deep, which for Zn in Ga₂O₃ was 108% of the measured depth. Formation energies were checked only for 8 interstitial 3d metals in Si, and were 0.43 eV (16%) from measured ones on average, and mostly too low.", "formation_energies": "They are VASP's, all raised by 0.03 eV, which is our DFT code's difference from it on single points at a charge of −1, each with its own elements. That is because VASP's PAW files here are lighter."}, "values": {"host_band_gap_in_HSE06_eV": 2.15, "stable_charges": [1, 0, -1, -2], "transition_levels": [{"charges": "+1/0", "above_valence_band_eV": null, "below_conduction_band_eV": null}, {"charges": "0/-1", "rests_on": "the carrier's orbital in the distorted cell without it, which avoids self-interaction", "above_valence_band_eV": 1.09, "below_conduction_band_eV": 1.06, "kind": "hole localised at the defect"}, {"charges": "-1/-2", "above_valence_band_eV": 1.74, "below_conduction_band_eV": 0.41}], "formation_energy_with_fermi_level_at_valence_band_top_eV": {"+3": 2.79, "+1": 2.15, "0": 2.68, "-1": 3.77, "-2": 5.51, "-3": 7.8}, "formation_energy_with_fermi_level_in_mid_gap_eV": 2.68, "growth_for_these_energies": {"favours_the_defect": "most", "chemical_potentials_from_elements_at_0_K_eV": {"Pt": -1.24, "Al": -0.98}, "in_equilibrium_with": ["the phases into which the crystal would decompose, in its place", "solid PtAs₂ from the Materials Project", "solid AlAs from the Materials Project", "solid PtAl from the Materials Project"]}, "unpaired_electrons": {"+1": 0, "0": 1, "-1": null, "-2": 1}}, "bader_charges": {"method": "Bader's partition of r²SCAN's density in our DFT code, on VASP's structures and spins, in units of e. They are usually much smaller than formal charges.", "by_the_cell's_charge": {"+1": {"guest": -0.31, "atom_that_it_replaces": 2.09, "nearest_neighbours": [{"element": "As", "count": 4, "mean_charge": -1.06, "in_the_perfect_crystal": -1.78}]}, "−1": {"guest": -0.38, "atom_that_it_replaces": 2.09, "nearest_neighbours": [{"element": "As", "count": 4, "mean_charge": -1.25, "in_the_perfect_crystal": -1.78}]}, "−2": {"guest": -0.45, "atom_that_it_replaces": 2.09, "nearest_neighbours": [{"element": "As", "count": 4, "mean_charge": -1.34, "in_the_perfect_crystal": -1.78}]}}}, "second_code": {"method": "Our DFT code repeated the stable states in r²SCAN as single points on VASP's structures and spins, with its own PAW files and its own energies of the elements. It then searched each for a lower electronic state, with the spin free and the atoms held. The structures, the band edges, any change in a larger supercell and any hydrogen-like estimate are taken from the first calculation, so those aren't checked. For a localised carrier only the closed shell at its structure was repeated, since its energy is taken from that.", "levels_above_valence_band": {"(0/−1)": {"VASP_eV": 1.09, "dft_eV": 1.08, "difference_as_percent_of_the_gap": -0.4}, "(−1/−2)": {"VASP_eV": 1.74, "dft_eV": 1.74, "difference_as_percent_of_the_gap": 0.0}}, "formation_energy_from_the_elements_in_mid_gap": {"VASP_eV": 2.4, "dft_eV": 2.42, "difference_as_percent": 1.1}, "search_by_charge": {"+1": "It found no state more than 0.05 eV lower.", "−1": "It found no state more than 0.05 eV lower.", "−2": "It found no state more than 0.05 eV lower."}}, "g0w0": {"method": "Our DFT code ran G₀W₀ from r²SCAN, without spin–orbit coupling, on the host's own cell, with a k-mesh of 3×3×3, and on the defect's closed shells, with the supercell's 48 sites and one k-point. A closed shell's quasiparticle gives the level with the atoms held, and our own code corrects that for the cell's size, taking its charge as a point. VASP's energy of the relaxation that follows is added where an electron leaves, and subtracted where one arrives. A level that takes several electrons at once is the mean of its steps. These levels weren't converged in the cell's size or checked against measurements, and a d or f level can depend strongly on the functional from which G₀W₀ starts.", "host's_gap_eV": 2.34, "levels": {"(−1/−2)": {"r²SCAN's_level_as_percent_of_HSE06's_gap": 81, "G₀W₀'s_level_above_its_valence_band_eV": 1.88, "as_percent_of_its_gap": 81, "steps": [{"from_charge": -1, "to_charge": -2, "G₀W₀'s_level_with_the_atoms_held_eV": 2.06, "r²SCAN's_relaxation_energy_eV": 0.18}]}}}}, "HSE06": {"method": {"name": "HSE06 supercell at one k-point, with the atoms relaxed from where r²SCAN left them after a search in PBEsol, and corrected for its size", "program": "Our DFT code, after the semilocal runs in VASP 6.6.1, with our own scripts for the search, the relaxations and the size correction", "known_error": "As it's run here, against 33 measured levels of 4d and 5d metals on a site (21 in Si or Ge), this method was 0.12 eV off on average, or 10% of the gap (32% at worst), and mostly too high, where guessing mid-gap is 26% off. Any that it didn't find in the gap (6) count as at its edge. That passed our mark. The tests of the method as it's run here weren't blind: the calculation, and our rules for which values count, were refined after results on those cases had been seen, though nothing was fitted to them. It usually binds a localised hole less deeply than the study in r²SCAN does."}, "values": {"host_band_gap_eV": 2.15, "stable_charges": [1, 0, -1, -2], "transition_levels": [{"charges": "+1/0", "above_valence_band_eV": 0.47, "below_conduction_band_eV": 1.68}, {"charges": "0/-1", "above_valence_band_eV": 0.96, "below_conduction_band_eV": 1.19}, {"charges": "-1/-2", "above_valence_band_eV": 1.73, "below_conduction_band_eV": 0.42}], "capture_of_a_carrier": {"charge_before": 0, "captures": "electron", "zero_phonon_line_eV": 1.19, "relaxation_energy_eV": 0.17, "mean_phonon_energy_meV": 25, "huang_rhys_factor": 6.9, "classical_barrier_to_nonradiative_capture_eV": 1.48, "emission_peak_if_radiative_eV": 1.01, "emission_width_at_300_K_eV": 0.23}}}, "DD-RSH-CAM": {"method": {"name": "DD-RSH-CAM supercell at one k-point, with the atoms relaxed from where r²SCAN left them after a search in PBEsol, and corrected for its size", "program": "Our DFT code, after the semilocal runs in VASP 6.6.1, with our own scripts for the search, the relaxations and the size correction", "known_error": "As it's run here, against 31 measured levels of 4d and 5d metals on a site (21 in Si or Ge), this method was 0.17 eV off on average, or 13% of the gap (32% at worst), and mostly too high, where guessing mid-gap is 25% off. Any that it didn't find in the gap (6) count as at its edge. That passed our mark. It gave no value for 2 more. The tests of the method as it's run here weren't blind: the calculation, and our rules for which values count, were refined after results on those cases had been seen, though nothing was fitted to them. Localised holes have come out over 1 eV too deep, which for Li in MgO is over 150% of the measured depth."}, "values": {"host_band_gap_eV": 2.26, "stable_charges": [1, 0, -1, -2], "transition_levels": [{"charges": "+1/0", "above_valence_band_eV": 0.52, "below_conduction_band_eV": 1.73}, {"charges": "0/-1", "above_valence_band_eV": 1.02, "below_conduction_band_eV": 1.24}, {"charges": "-1/-2", "above_valence_band_eV": 1.77, "below_conduction_band_eV": 0.49}], "capture_of_a_carrier": {"charge_before": 0, "captures": "electron", "zero_phonon_line_eV": 1.24, "relaxation_energy_eV": 0.17, "mean_phonon_energy_meV": 25, "huang_rhys_factor": 7.0, "classical_barrier_to_nonradiative_capture_eV": 1.64, "emission_peak_if_radiative_eV": 1.07, "emission_width_at_300_K_eV": 0.23}}}}, "formation_energy_from_the_elements_in_mid_gap": {"about": "The guest comes from its element at 0 K, and any atom that it replaces returns to its own, so no compound limits their chemical potentials. The Fermi level is in the middle of HSE06's gap, and each method has its own lowest charge there. The elements have r²SCAN's structures and magnetic orders in each method, but for weak moments and moves worth under 0.05 eV, and any change that r²SCAN found in a larger supercell is added in each. Unless it's noted otherwise, the r²SCAN and rev-vdW-DF2 values are VASP's, shifted by our DFT code's difference from it on single points in r²SCAN. The HSE06 value comes from the same code and supercells as its levels, with no dispersion forces. The rev-vdW-DF2 value comes from single points in VASP on r²SCAN's structures and spins, at each charge within 0.5 eV of the lowest in r²SCAN. HSE06's and rev-vdW-DF2's formation energies haven't been checked against measurements. The charge in mid-gap is 0 in r²SCAN, −1 in HSE06. HSE06's value rests on elemental Pt, and a hybrid is poorly suited to a metal with partly filled d bands.", "r²SCAN": {"program": "VASP, shifted towards our DFT code", "charge": 0, "energy_eV": 2.42}, "HSE06": {"program": "our DFT code", "charge": -1, "energy_eV": 2.18, "by_charge_with_fermi_level_at_valence_band_top_eV": {"+1": 1.82, "0": 2.29, "−1": 3.25, "−2": 4.98}}, "rev-vdW-DF2": {"no_value": "In r²SCAN the state in mid-gap has a localised carrier that this functional isn't expected to hold, so it wasn't run."}, "agreement": {"on_the_sign": "they agree", "spread_eV": 0.24, "spread_as_percent_of_the_mean_size": 10}}, "explaining_quantities": {"about": "These are for the first supercell, and the charges that came out stable, except those whose energy is only an estimate. Each functional relaxes from the last one's structure, and stops once it's predicted to gain under 8 meV more (16 in r²SCAN, after its first step), so distances may be a few hundredths of an Å off its own minimum, or still the last one's. One k-point can split bonds that should be equal, by as much as 6% for a soft centre in a narrow gap, and so a splitting of that size doesn't show a real distortion. A guest's move off its site may be false too. Orbitals are Kohn–Sham ones at the supercell's one k-point, which misses the band edges, and count from that functional's own valence-band top with no correction for the cell's charge, so they aren't transition levels. The nearest atoms needn't all be bonded.", "host_band_edges_on_r²SCAN's_structure_with_the_mean_potentials_aligned": {"r²SCAN": {"valence_band_top_eV": 0.0, "conduction_band_bottom_eV": 1.87}, "HSE06": {"valence_band_top_eV": -0.21, "conduction_band_bottom_eV": 1.94}}, "host_static_permittivity_in_r²SCAN_principal_values": [11.2, 11.2, 11.2], "r²SCAN": {"moments_and_shares": "within VASP's atomic spheres", "nearest_atoms_of_the_replaced_atom_Å": {"As": [2.47, 2.47, 2.47, 2.47]}, "by_charge": {"+1": {"nearest_atoms_Å": {"As": [2.45, 2.45, 2.46, 2.46]}, "guest_off_its_site_Å": 0.07, "largest_move_of_a_host_atom_Å": 0.17, "the_cell's_moment_μB": 0, "highest_filled_orbital": {"eV": -0.03, "percent_on_the_guest": 33}, "lowest_empty_orbital": {"eV": 0.54, "percent_on_the_guest": 40}}, "0": {"nearest_atoms_Å": {"As": [2.45, 2.45, 2.47, 2.47]}, "guest_off_its_site_Å": 0.1, "largest_move_of_a_host_atom_Å": 0.18, "percent_of_the_trapped_carrier_on_the_guest": 48}, "-1": {"is_settled": false, "nearest_atoms_Å": {"As": [2.45, 2.45, 2.46, 2.46]}, "guest_off_its_site_Å": 0.01, "largest_move_of_a_host_atom_Å": 0.2, "the_cell's_moment_μB": 0, "highest_filled_orbital": {"eV": 0.68, "percent_on_the_guest": 47}, "lowest_empty_orbital": {"eV": 1.26, "percent_on_the_guest": 47}}, "-2": {"nearest_atoms_Å": {"As": [2.46, 2.46, 2.46, 2.47]}, "guest_off_its_site_Å": 0.02, "largest_move_of_a_host_atom_Å": 0.11, "the_cell's_moment_μB": 1, "moment_on_the_guest_μB": 0.36, "highest_filled_orbital": {"eV": 1.1, "percent_on_the_guest": 53}, "lowest_empty_orbital": {"eV": 1.55, "percent_on_the_guest": 54}}}}, "HSE06": {"moments_and_shares": "Hirshfeld's and Voronoi's, in our DFT code", "nearest_atoms_of_the_replaced_atom_Å": {"As": [2.47, 2.47, 2.47, 2.47]}, "by_charge": {"+1": {"nearest_atoms_Å": {"As": [2.43, 2.44, 2.44, 2.44]}, "guest_off_its_site_Å": 0.07, "largest_move_of_a_host_atom_Å": 0.2, "the_cell's_moment_μB": 0, "highest_filled_orbital": {"percent_on_the_guest": 15}, "lowest_empty_orbital": {"eV": 0.9, "percent_on_the_guest": 26}}, "0": {"nearest_atoms_Å": {"As": [2.43, 2.43, 2.46, 2.46]}, "guest_off_its_site_Å": 0.12, "largest_move_of_a_host_atom_Å": 0.21, "the_cell's_moment_μB": 1, "moment_on_the_guest_μB": 0.33, "highest_filled_orbital": {"eV": 0.31, "percent_on_the_guest": 22}, "lowest_empty_orbital": {"eV": 1.14, "percent_on_the_guest": 30}}, "-1": {"nearest_atoms_Å": {"As": [2.44, 2.44, 2.45, 2.45]}, "guest_off_its_site_Å": 0.0, "the_cell's_moment_μB": 0, "highest_filled_orbital": {"eV": 0.54, "percent_on_the_guest": 27}, "lowest_empty_orbital": {"eV": 1.68, "percent_on_the_guest": 30}}, "-2": {"nearest_atoms_Å": {"As": [2.45, 2.45, 2.46, 2.46]}, "guest_off_its_site_Å": 0.01, "largest_move_of_a_host_atom_Å": 0.12, "the_cell's_moment_μB": 1, "moment_on_the_guest_μB": 0.42, "highest_filled_orbital": {"eV": 1.04, "percent_on_the_guest": 28}, "lowest_empty_orbital": {"eV": 2.0, "percent_on_the_guest": 35}}}}, "DD-RSH-CAM": {"moments_and_shares": "Hirshfeld's and Voronoi's, in our DFT code", "nearest_atoms_of_the_replaced_atom_Å": {"As": [2.47, 2.47, 2.47, 2.47]}, "by_charge": {"+1": {"nearest_atoms_Å": {"As": [2.43, 2.44, 2.44, 2.44]}, "guest_off_its_site_Å": 0.07, "largest_move_of_a_host_atom_Å": 0.2, "the_cell's_moment_μB": 0, "highest_filled_orbital": {"eV": -0.18, "percent_on_the_guest": 13}, "lowest_empty_orbital": {"eV": 1.04, "percent_on_the_guest": 24}}, "0": {"nearest_atoms_Å": {"As": [2.43, 2.43, 2.46, 2.46]}, "guest_off_its_site_Å": 0.13, "largest_move_of_a_host_atom_Å": 0.21, "the_cell's_moment_μB": 1, "moment_on_the_guest_μB": 0.34, "highest_filled_orbital": {"eV": 0.28, "percent_on_the_guest": 20}, "lowest_empty_orbital": {"eV": 1.29, "percent_on_the_guest": 29}}, "-1": {"nearest_atoms_Å": {"As": [2.44, 2.44, 2.45, 2.45]}, "guest_off_its_site_Å": 0.01, "the_cell's_moment_μB": 0, "highest_filled_orbital": {"eV": 0.5, "percent_on_the_guest": 24}, "lowest_empty_orbital": {"eV": 1.83, "percent_on_the_guest": 29}}, "-2": {"nearest_atoms_Å": {"As": [2.45, 2.45, 2.46, 2.46]}, "guest_off_its_site_Å": 0.01, "largest_move_of_a_host_atom_Å": 0.12, "the_cell's_moment_μB": 1, "moment_on_the_guest_μB": 0.45, "highest_filled_orbital": {"eV": 0.97, "percent_on_the_guest": 25}, "lowest_empty_orbital": {"eV": 2.18, "percent_on_the_guest": 34}}}}}, "structure": {"host": {"relaxed_in": "r²SCAN", "relaxed_by": "our DFT code", "cell": {"a": 5.781}, "sites": [["In", "1a", 0, 0, 0], ["Al", "3c", 0, 0.5, 0.5], ["As", "4e", 0.2605, 0.2605, 0.2605]], "starting_structure": "an ordered model of a disordered alloy, made by putting other elements into a structure from the Materials Project or the Crystallography Open Database and relaxing it with the learned potential PET-OMat"}, "defect_in_r²SCAN": {"supercell_vectors_Å": [[-5.781, -5.781, 5.781], [-5.781, 5.781, 5.781], [-5.781, 0.0, -11.561]], "the_16_nearest_atoms_from_the_guest_by_charge_Å": {"+1": [["As", 1.64, -1.23, -1.34], ["As", -1.64, -1.22, 1.35], ["As", 1.59, 1.37, 1.28], ["As", -1.6, 1.37, -1.26], ["In", -0.04, -2.72, -2.78], ["In", 0.04, -2.71, 2.78], ["In", -0.03, 2.86, -2.8], ["In", 0.03, 2.87, 2.81], ["Al", -2.98, -2.82, -0.01], ["Al", 2.99, -2.82, 0.02], ["Al", -2.97, 0.02, -2.87], ["Al", 2.97, 0.01, 2.88], ["Al", 2.99, 0.11, -2.92], ["Al", -2.99, 0.11, 2.93], ["Al", 2.95, 2.97, -0.08], ["Al", -2.96, 2.98, 0.08]], "0": [["As", 1.63, -1.15, -1.42], ["As", -1.62, -1.15, 1.43], ["As", -1.56, 1.36, -1.35], ["As", 1.56, 1.36, 1.36], ["In", 0.01, -2.68, -2.82], ["In", 0.0, -2.69, 2.82], ["Al", -2.92, -2.73, 0.01], ["Al", 2.93, -2.73, 0.0], ["In", -0.02, 2.9, -2.83], ["In", 0.03, 2.9, 2.83], ["Al", -2.9, 2.94, 0.03], ["Al", 2.9, 2.94, -0.02], ["Al", -2.95, 0.08, -2.92], ["Al", 2.96, 0.08, 2.93], ["Al", 3.01, 0.12, -2.96], ["Al", -3.0, 0.13, 2.97]], "-1, not settled": [["As", -1.57, -1.2, 1.44], ["As", 1.58, -1.2, -1.44], ["As", -1.57, 1.22, -1.45], ["As", 1.57, 1.21, 1.45], ["In", -0.04, -2.78, 2.85], ["In", -0.03, 2.77, -2.85], ["In", 0.04, -2.78, -2.85], ["In", 0.03, 2.78, 2.85], ["Al", -2.87, -2.77, 0.01], ["Al", 2.87, -2.77, -0.01], ["Al", 2.86, 2.79, 0.02], ["Al", -2.86, 2.79, -0.02], ["Al", -2.96, -0.01, -2.99], ["Al", 2.96, -0.01, 3.0], ["Al", 3.0, 0.0, -2.97], ["Al", -3.0, 0.0, 2.98]], "-2": [["As", 1.55, -1.29, -1.4], ["As", -1.54, -1.29, 1.41], ["As", -1.54, 1.3, -1.41], ["As", 1.55, 1.3, 1.42], ["In", -0.04, 2.82, -2.85], ["In", 0.05, 2.82, 2.85], ["In", 0.07, -2.82, -2.86], ["In", -0.06, -2.82, 2.86], ["Al", -2.87, -2.82, 0.05], ["Al", 2.86, 2.84, 0.04], ["Al", -2.86, 2.84, -0.04], ["Al", 2.88, -2.82, -0.04], ["Al", -2.92, 0.04, -2.93], ["Al", 2.94, -0.04, -2.91], ["Al", -2.94, -0.04, 2.92], ["Al", 2.92, 0.04, 2.95]]}}}, "notes": {"on all the methods": ["Charges from +3 to −3 were calculated, in a supercell of 48 atoms whose images lie 10.0 Å apart. There, at one mean-value k-point, away from Γ, VASP relaxed 58 defect structures with PBEsol, and then, with r²SCAN, the best at each charge that the defect held. A relaxation stops, often at its first step in the second functional, once it is predicted to gain under 4 meV more in the first or 8 meV in the second (16 after its first step), and that gain is counted. One that runs out of steps may have up to 50 meV left. The size correction (after Kumagai and Oba) uses a static permittivity of 11.2. Of the structures in PBEsol, 32 began from random distortions, at charges of +2, +1, 0, −1, −2 and −3. Where PBEsol left other forms near the best there, the lowest few were relaxed in r²SCAN too. That stage found no clearly lower state that is counted.", "With r²SCAN, VASP also ran the states that are stable or nearly so in a larger supercell, of 96 atoms whose images lie 14.2 Å apart, but not every run there finished and came to rest. So they all keep the first cell's energies.", "Only the nearest neighbours are listed, so longer bonds may be left out.", "Every value leaves out spin–orbit coupling, which in r²SCAN narrows the host's gap by 0.10 eV (5%). It is strong in the 5d shell of Pt, so any level or spin that involves that shell is less sure.", "The host was relaxed with its symmetry kept. On a coarser k-mesh that both codes took, VASP's gap with the supercell's PAW files differs from our DFT code's in HSE06 by +0.001 eV (+0.0%), and in DD-RSH-CAM by +0.015 eV (+0.7%).", "DD-RSH-CAM's share of exact exchange comes from the electronic permittivity in r²SCAN, and wasn't made self-consistent. Fitted to the screening in the random-phase approximation on r²SCAN's bands, its inverse range is 1.19 Å⁻¹.", "The search can still miss a lower structure. In 91 settled defects of a random sample, twelve further random starting structures at each charge that they held lowered the least energy at some Fermi level by over 0.1 eV in 11, in r²SCAN's first supercell. The median of those falls was 0.4 eV (17% of the gap), and the largest 1.9 eV. Counting unstable charges too, 27 of 424 states fell by over 0.1 eV. This record's values include no such further random structures.", "To scale any error here, 0.1 eV is 4.6% of this crystal's gap in HSE06. The tests and other runs of ours that the methods' notes cite mostly used earlier builds of the programs."], "on r²SCAN": ["Aligned by the mean electrostatic potential, HSE06's valence-band top lies 0.21 eV below r²SCAN's, and its conduction-band bottom 0.07 eV above r²SCAN's, whose gap is 1.87 eV with the supercell's settings. Unless it is said below, a deep level stays put while those edges move, so its depth changes by that edge's shift.", "The level (+1/0) isn't settled, since if the localised hole comes out too deep, it comes out too near the valence band. The crossing (+1/−1) doesn't depend on that, and lies 0.81 eV above the valence-band top. At the level (0/−1) the hole is localised on a single Pt (one with 4 As neighbours). Its energy is taken from the orbital that it empties, in the distorted cell with that orbital filled, since r²SCAN would spread it out, and moves with the valence-band top from r²SCAN to HSE06. In our tests holes that spread this far over their neighbours came out 0.2 to 0.3 eV too deep in a cell of the usual size.", "At a charge of +1, it has 4 As at 2.45 Å, where Al had 4 As at 2.47 Å. At a charge of −1, it has 4 As at 2.45 Å, where Al had 4 As at 2.47 Å. At a charge of −2, with one unpaired electron and 58% of the atoms' spin on one Pt, it has 4 As at 2.46 Å, where Al had 4 As at 2.47 Å. At a charge of 0 the defect has the localised hole. 48% of its orbital is on one Pt, with 18% in all on two As nearby. The Pt's 4 bonds to As, of 2.45 Å, change by between −0.01 and +0.01 Å.", "These energies put the crystal 11 meV per atom above its competing phases of other formulas, which is within the functional's error, so it is taken as level with them, which narrows the chemical potentials' range or fixes them.", "The following capture's numbers are only for information, and aren't settled, since the carrier is loosely trapped, and in an earlier test in GaN such a one's emission came out 0.8 eV too low, or 23% of its gap. At a charge of 0 the defect can capture an electron from the conduction-band bottom, which frees 1.06 eV. The atoms then move, by 2.8 amu^½ Å in mass-weighted distance, and give 0.15 eV to phonons, so the emission peaks at 0.91 eV. Of that relaxation, 0.04 eV is the correction for the cell's size, mostly for the ions' polarisation beyond it. The motion and its forces are only those within the cell. By the forces that set off that motion, the phonons' mean energy is 26 meV, and so the Huang–Rhys factor is 5.9. That makes the band 0.15 eV wide at half its height in the cold, and 0.22 eV at 300 K. The two states' parabolas cross 1.4 eV up, which is the classical barrier to capture without light. Any error in HSE06's gap passes into these energies.", "Where Pt has a partly filled d or f shell, its levels are less sure, since r²SCAN misplaces such a shell. The spin isn't settled, since with two unpaired electrons the charge of −1 lies only about 0.02 eV higher than with none.", "These numbers aren't settled, and are only for information. Counted from the valence-band top, the runs put the level (+1/0) at 0.53 eV.", "The charge 0 is stable by only 0.28 eV, which is within this method's error, so it may not be stable at all.", "The chemical potentials rest on energies at 0 K in r²SCAN, by our DFT code, of the elements, the host and any competing phases, each relaxed within its symmetry and searched for lower magnetic states in small cells. Those phases were picked from lists of known and predicted crystals by earlier calculations and learned potentials' estimates, so one may have been missed. Unmeasured cells that seem to be only the host with a little of the guest weren't counted."], "on HSE06": ["Our DFT code then relaxed the perfect cell and eleven of the defect's structures in HSE06, on the same lattice. The perfect cell's atoms moved by up to 0.01 Å, which gained 0.00 eV, and the defect's structures were given the same moves beforehand. The valence-band top and the gap of 2.15 eV are HSE06's by our DFT code for the crystal's own cell, whose atoms were relaxed likewise, but on a k-mesh and with its symmetry kept. That hardly changed the gap.", "At each structure's end our DFT code searched for a lower electronic state, with the net spin free. The atoms were held in that search, so it can miss a state that is lower only once they have moved. For the states that count it found none more than 0.03 eV lower.", "As the Fermi level rises through the gap, the defect's charge goes from +1 to 0, then −1, then −2. (+1/0) lies 0.47 eV above the valence-band top and 1.68 eV below the conduction-band bottom. (0/−1) lies 0.96 eV above the valence-band top and 1.19 eV below the conduction-band bottom. (−1/−2) lies 1.73 eV above the valence-band top and 0.42 eV below the conduction-band bottom.", "Counting from the valence-band top, the study from r²SCAN's energies, in the same gap, has (+1/0) unsettled at 0.53 eV; (0/−1) at 1.09 eV; (−1/−2) at 1.74 eV. That study's energy at a charge of 0 isn't plain r²SCAN's, whose self-interaction tends to spread a carrier. The trapped hole's energy is taken from its orbital, as calculated in the same structure without that carrier.", "At a charge of +1, it has 4 As at 2.44 Å, where Al had 4 As at 2.47 Å. At a charge of 0, with one unpaired electron and 33% of the atoms' spin on one Pt, it has 4 As at 2.43 to 2.46 Å, where Al had 4 As at 2.47 Å. At a charge of −1, it has 4 As at 2.45 Å, where Al had 4 As at 2.47 Å. At a charge of −2, with one unpaired electron and 42% of the atoms' spin on one Pt, it has 4 As at 2.45 Å, where Al had 4 As at 2.47 Å.", "The defect's own relaxation in HSE06 gained 0.01 eV at +3, 0.01 eV at +2, 0.01 eV at +1, 0.01 eV at 0, 0.01 eV at −1, 0.01 eV at −2 and 0.01 eV at −3. With self-interaction taken out, the study in r²SCAN traps a hole 1.09 eV from the valence-band top, at a charge of 0. Methods can differ by half an eV or more on such a carrier, even on one structure.", "At a charge of 0 the defect can capture an electron from the conduction-band bottom, which frees 1.19 eV. The atoms then move, by 3.2 amu^½ Å in mass-weighted distance, and give 0.17 eV to phonons, so the emission peaks at 1.01 eV. Of that relaxation, 0.04 eV is the correction for the cell's size, mostly for the ions' polarisation beyond it. The motion and its forces are only those within the cell. By the forces that set off that motion, the phonons' mean energy is 25 meV, and so the Huang–Rhys factor is 6.9. That makes the band 0.16 eV wide at half its height in the cold, and 0.23 eV at 300 K. The two states' parabolas cross 1.5 eV up, which is the classical barrier to capture without light. Any error in HSE06's gap passes into these energies. Stiff modes rule the phonons' mean energy, so the Huang–Rhys factor is a lower bound. This isn't the light of a transition within Pt's own d or f shells, which wasn't calculated. This hybrid's light, as it's calculated here, wasn't checked against measurement.", "Where Pt has a partly filled d or f shell, its levels are less sure, since its starting structures and spins come from semilocal functionals, and a hybrid too can misplace such a shell."], "on DD-RSH-CAM": ["Our DFT code then relaxed the perfect cell and eleven of the defect's structures in DD-RSH-CAM, on the same lattice. The perfect cell's atoms hardly moved. The valence-band top and the gap of 2.26 eV are DD-RSH-CAM's by our DFT code for the crystal's own cell, whose atoms were relaxed likewise, but on a k-mesh and with its symmetry kept. That hardly changed the gap. DD-RSH-CAM's share of exact exchange falls from 100% at short range to 11% at long range, which is the inverse of the crystal's electronic permittivity, and is half way between at 0.4 Å.", "At each structure's end our DFT code searched for a lower electronic state, with the net spin free. The atoms were held in that search, so it can miss a state that is lower only once they have moved. For the states that count it found none more than 0.03 eV lower.", "As the Fermi level rises through the gap, the defect's charge goes from +1 to 0, then −1, then −2. (+1/0) lies 0.52 eV above the valence-band top and 1.73 eV below the conduction-band bottom. (0/−1) lies 1.02 eV above the valence-band top and 1.24 eV below the conduction-band bottom. (−1/−2) lies 1.77 eV above the valence-band top and 0.49 eV below the conduction-band bottom.", "Counting from the valence-band top, the study from r²SCAN's energies, in HSE06's gap of 2.2 eV, has (+1/0) unsettled at 0.53 eV; (0/−1) at 1.09 eV; (−1/−2) at 1.74 eV. That puts (0/−1) 1.06 eV and (−1/−2) 0.41 eV below HSE06's conduction-band bottom. That study's energy at a charge of 0 isn't plain r²SCAN's, whose self-interaction tends to spread a carrier. The trapped hole's energy is taken from its orbital, as calculated in the same structure without that carrier.", "At a charge of +1, it has 4 As at 2.44 Å, where Al had 4 As at 2.47 Å. At a charge of 0, with one unpaired electron and 34% of the atoms' spin on one Pt, it has 4 As at 2.43 to 2.46 Å, where Al had 4 As at 2.47 Å. At a charge of −1, it has 4 As at 2.44 Å, where Al had 4 As at 2.47 Å. At a charge of −2, with one unpaired electron and 45% of the atoms' spin on one Pt, it has 4 As at 2.46 Å, where Al had 4 As at 2.47 Å.", "The defect's own relaxation in DD-RSH-CAM gained 0.01 eV at +3, 0.01 eV at +2, 0.01 eV at +1, 0.01 eV at 0, 0.01 eV at −1, 0.00 eV at −2 and 0.00 eV at −3. With self-interaction taken out, the study in r²SCAN traps a hole 1.09 eV from the valence-band top, at a charge of 0. Methods can differ by half an eV or more on such a carrier, even on one structure.", "At a charge of 0 the defect can capture an electron from the conduction-band bottom, which frees 1.24 eV. The atoms then move, by 3.3 amu^½ Å in mass-weighted distance, and give 0.17 eV to phonons, so the emission peaks at 1.07 eV. Of that relaxation, 0.04 eV is the correction for the cell's size, mostly for the ions' polarisation beyond it. The motion and its forces are only those within the cell. By the forces that set off that motion, the phonons' mean energy is 25 meV, and so the Huang–Rhys factor is 7.0. That makes the band 0.16 eV wide at half its height in the cold, and 0.23 eV at 300 K. The two states' parabolas cross 1.6 eV up, which is the classical barrier to capture without light. Any error in DD-RSH-CAM's gap passes into these energies. Stiff modes rule the phonons' mean energy, so the Huang–Rhys factor is a lower bound. This isn't the light of a transition within Pt's own d or f shells, which wasn't calculated. This hybrid's light, as it's calculated here, wasn't checked against measurement.", "Where Pt has a partly filled d or f shell, its levels are less sure, since its starting structures and spins come from semilocal functionals, and a hybrid too can misplace such a shell."]}, "run_times": ["HSE06 single point, with a search for lower states, in our DFT code, 2 runs (48 atoms): 110 to 122 s each on 8 vCPUs (AMD EPYC).", "HSE06 relaxation, with a search for lower states, in our DFT code, 12 runs (48 atoms): 112 to 1,134 s each on 8 vCPUs (AMD EPYC, Intel Xeon).", "HSE06 band edges of the host in our DFT code (8 atoms): 9 s on 16 vCPUs (AMD EPYC).", "HSE06 relaxation of the host's own cell in our DFT code (8 atoms): 13 s on 8 vCPUs (AMD EPYC).", "HSE06 band edges of the host in our DFT code (8 atoms): 14 s on 8 vCPUs (AMD EPYC).", "DD-RSH-CAM single point, with a search for lower states, in our DFT code, 2 runs (48 atoms): 136 to 385 s each on 8 vCPUs (AMD EPYC, Intel Xeon).", "DD-RSH-CAM relaxation, with a search for lower states, in our DFT code, 12 runs (48 atoms): 70 to 1,429 s each on 8 vCPUs (AMD EPYC, Intel Xeon).", "DD-RSH-CAM band edges of the host in our DFT code (8 atoms): 12 s on 16 vCPUs (AMD EPYC).", "DD-RSH-CAM relaxation of the host's own cell in our DFT code (8 atoms): 19 s on 8 vCPUs (AMD EPYC).", "DD-RSH-CAM band edges of the host in our DFT code (8 atoms): 50 s on 8 vCPUs (Intel Xeon).", "HSE06 single point of a reference in our DFT code, 2 runs (1 atoms): 9 s each on 8 vCPUs (AMD EPYC).", "r²SCAN single point, with a search for lower states, in our DFT code, 5 runs (48 atoms): 78 to 225 s each on 8 vCPUs (AMD EPYC, Intel Xeon).", "r²SCAN single point of a reference in our DFT code, 2 runs (1 atoms): 3 s each on 8 vCPUs (AMD EPYC).", "G₀W₀ of the host in our DFT code (8 atoms): 19 s on 16 vCPUs (Intel Xeon).", "G₀W₀ of a doped supercell in our DFT code (48 atoms): 142 s on 16 vCPUs (Intel Xeon)."]}